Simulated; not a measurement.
{"formula": "YCoSn", "space_group": "Pnma", "property": "magnetic ground state among collinear orders", "method": {"name": "r²SCAN", "program": "dft", "known_error": "On metals of V to Ni other than oxides and halides in our tests, it told rightly whether a magnet has a net moment or is an antiferromagnet in 82 of 96, made strong magnets' net moments 14% too large on average, and gave moments to 13 of 22 that have no magnetic order."}, "notes": ["The moments are spins alone, and a site's is that within a sphere whose radius is about 0.4 of its atom's shortest bond.", "The values with spin–orbit coupling rest on a further run, with no atom moved and the spins started along c. All the others leave it out.", "r²SCAN puts the magnetic metals Cr, Fe and Co too low in energy beside many of their compounds, so one that has been made can seem unstable, most of all where that element is among its competing phases.", "r²SCAN can give a metal moments that are too large, or that the real one lacks, and can choose the wrong order."], "caution": "Some of these results are doubtful; see the notes after them.", "structure": {"cell": {"a": 7.364, "b": 4.586, "c": 7.487}, "sites": [["Y", "4c", 0.0226, 0.25, 0.2117], ["Co", "4c", 0.342, 0.25, 0.9328], ["Sn", "4c", 0.2082, 0.25, 0.602]], "relaxed_in": "r²SCAN", "starting_structure": "a calculated one from the Materials Project"}, "values": {"magnetic_order": "antiferromagnetic", "kind_of_order_is_decided_in_this_method": true, "net_moment_μB_per_formula_unit": 0.0, "site_moments_μB": {"Co": [1.64, -1.64]}, "with_spin_orbit": {"sizes_of_spin_moments_μB": {"Co": 1.63}}, "without_it_on_the_same_k_points": {"sizes_of_spin_moments_μB": {"Co": 1.64}}, "list_of_orders": [{"order": "the ground state's order (spins opposed in none of the Co–Co pairs at 3.41 Å, none at 4.57 Å, all at 4.60 Å and all at 6.05 Å)", "energy_meV_per_magnetic_atom": -52}, {"order": "spins opposed in half of the Co–Co pairs at 3.41 Å, all at 4.57 Å, all at 4.60 Å and all at 6.05 Å", "energy_meV_per_magnetic_atom": -40}, {"order": "spins opposed in half of the Co–Co pairs at 3.41 Å, all at 4.57 Å, all at 4.60 Å and none at 6.05 Å", "energy_meV_per_magnetic_atom": -37}, {"order": "spins opposed in half of the Co–Co pairs at 3.41 Å, all at 4.57 Å, none at 4.60 Å and none at 6.05 Å", "energy_meV_per_magnetic_atom": -34}, {"order": "parallel spins", "energy_meV_per_magnetic_atom": 0}, {"order": "spins opposed in all of the Co–Co pairs at 3.41 Å, none at 4.57 Å, none at 4.60 Å and none at 6.05 Å", "energy_meV_per_magnetic_atom": 15.2}]}, "ground_state": {"method": "r²SCAN", "program": "dft", "energy_above_hull_meV_per_atom": 66}, "notes_on_the_results": {"notes": ["By their coarse meshes of k-points, the list's energies can be several meV off.", "Spins are parallel out to 3.42 Å, and opposed in 3/4 of the Co–Co pairs at 4.59 Å and in none at 5.62 Å. The spins form (100) layers 1.4 to 2.3 Å apart, two up and two down.", "This is the lowest state found from 13 collinear starts. The list's distances and energies, per Co, are from rougher runs with fewer k-points, on the structure relaxed from parallel spins. With the two compared states relaxed and with the full k-points, this state lies 55 meV per Co below parallel spins. The list leaves out further states, from −33 up.", "By our own fit to the orders' energies, the couplings compete. So a non-collinear order, which this search leaves out, may be lower."]}}